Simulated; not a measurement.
{"material": "amorphous Zr₅₈La₄₂ oxide", "nominal_atomic_percent": {"La": 15.05, "O": 64.16, "Zr": 20.79}, "how_its_cells_were_made": "The learned potential PET-MAD-S 1.6 cooled 6 melts of about 101 atoms (starting temperature 3800 to 4400 K) at 85 to 750 K/ps, with its pressure corrected to DFT's, to 45% of their starting temperature, and then to 300 K in a few ps. VASP, in r²SCAN+rVV10 without spin, then relaxed each glass's atoms and volume at 0 K. Springs kept the hot anions from pairing. So fast a quench leaves more disorder than a real glass has, and the composition may really crystallise or unmix.", "cell": "Number 3 of 6. One cell's values scatter about the glass's.", "atoms_in_the_cell": {"La": 16, "O": 66, "Zr": 21}, "structure": {"method": "A learned potential's quench, last relaxed in r²SCAN+rVV10 by our DFT code.", "cubic_cell_side_angstrom": 11.347, "positions_angstrom": {"La": [[3.52, 3.31, 4.14], [1.35, 10.95, 2.53], [8.7, 4.03, 0.13], [2.91, 7.28, 7.92], [6.77, 9.31, 2.02], [4.28, 1.65, 0.96], [3.52, 3.76, 8.08], [9.11, 11.14, 4.6], [0.33, 5.64, 5.31], [6.75, 1.73, 9.23], [0.43, 2.08, 5.62], [0.21, 4.75, 9.11], [5.78, 5.45, 1.98], [9.77, 0.03, 0.47], [3.25, 7.71, 4.04], [5.87, 9.18, 6.49]], "O": [[0.71, 10.75, 0.11], [5.79, 0.14, 2.1], [4.68, 1.75, 8.3], [3.73, 10.13, 7.74], [5.4, 5.25, 8.45], [0.56, 10.79, 8.76], [10.63, 2.8, 7.75], [8.24, 3.69, 9.18], [8.14, 9.0, 3.98], [9.88, 5.71, 7.59], [0.8, 8.24, 8.27], [1.83, 8.23, 5.87], [3.28, 0.96, 3.11], [6.82, 0.17, 4.94], [8.07, 9.33, 0.07], [10.2, 5.71, 10.83], [9.43, 6.45, 4.93], [10.09, 3.88, 5.4], [7.5, 4.25, 5.84], [6.72, 2.18, 0.32], [5.7, 2.31, 3.52], [3.42, 0.15, 10.64], [8.19, 9.39, 7.29], [7.11, 7.07, 6.46], [11.01, 1.77, 10.25], [1.64, 5.25, 7.15], [5.07, 3.75, 5.98], [2.32, 5.48, 9.66], [9.98, 9.08, 9.84], [4.79, 9.53, 4.4], [5.17, 9.2, 0.07], [0.86, 4.38, 0.72], [9.6, 2.22, 1.36], [10.39, 8.66, 5.84], [0.46, 7.02, 3.36], [1.77, 11.17, 5.89], [10.73, 9.87, 3.23], [4.33, 5.53, 4.05], [2.92, 2.93, 10.58], [9.46, 7.32, 1.81], [2.76, 8.66, 10.23], [7.41, 6.17, 0.04], [2.29, 6.46, 1.35], [6.26, 10.7, 9.11], [2.58, 2.57, 6.16], [4.66, 1.05, 5.72], [5.21, 8.12, 8.83], [4.56, 6.18, 11.17], [8.24, 2.34, 4.17], [10.26, 4.72, 2.53], [1.43, 1.71, 1.19], [4.0, 3.88, 1.6], [1.17, 3.73, 3.83], [11.19, 1.3, 3.49], [4.51, 7.22, 6.11], [8.0, 7.5, 9.21], [5.03, 7.63, 2.23], [1.85, 1.68, 8.43], [2.76, 9.16, 2.13], [7.0, 5.83, 3.94], [8.37, 0.01, 2.28], [7.62, 3.94, 2.22], [0.08, 7.82, 0.19], [8.82, 0.24, 9.5], [7.85, 1.94, 7.1], [10.54, 0.12, 6.56]], "Zr": [[6.09, 6.55, 9.72], [6.55, 2.23, 5.53], [9.21, 7.5, 11.08], [2.83, 4.8, 0.18], [8.96, 7.44, 6.85], [4.91, 0.09, 3.95], [0.17, 6.23, 1.51], [0.63, 9.64, 6.71], [0.69, 9.14, 10.13], [3.64, 8.02, 0.76], [9.89, 8.09, 3.65], [7.38, 1.8, 2.32], [8.64, 4.55, 3.97], [8.0, 9.64, 9.28], [5.79, 5.65, 5.58], [8.9, 3.82, 7.25], [1.62, 1.22, 10.43], [10.46, 0.88, 8.46], [0.1, 2.9, 2.23], [4.42, 9.98, 9.71], [3.19, 0.71, 7.11]]}}, "density": {"method": "The volume that VASP's r²SCAN+rVV10 gave after the learned potential's quench.", "known_error": "It was 4% from the measured density (root mean square) in 45 oxide glasses and dense films.", "g_per_cm3": 5.9}, "thermal_conductivity": {"method": "Calculated by the harmonic theory of Allen and Feldman, in r²SCAN+rVV10 without spin, by our plane-wave PAW DFT code. That relaxed the cell's atoms again at its volume, to 0.003 eV/Å, and found its force constants by perturbation theory, at 500 eV and Γ. They were interpolated to 4×4×4 wavevectors, with the long-ranged forces of the Born charges. A mode's diffusivity sums its couplings to the others by the heat flux, and we gave that sum's delta function a Gaussian's standard deviation of 0.97 meV, which is four spacings of the lower half of the modes. The modes have Bose–Einstein statistics, and the structure is frozen at every temperature. Anharmonicity, the long free paths of sound waves, any electrons' heat and a film's interfaces are left out.", "known_error": "It usually reads low, and it failed its check on films. For about 55 bulk oxide glasses at room temperature, it gave a median 0.8 of the measured value, and 0.65 to 1.1 for eight in ten. About a quarter of those were measured as diffusivities, which we multiplied by our own heat capacities. For 19 oxide and nitride films the median was 0.8 too, but that range was 0.5 to 1.6, and it predicted the changes between one laboratory's films no better than assuming none. In–Zn and In–Ga–Zn oxides read 0.45 to 0.75, and no oxide of Hf or Zr could be checked. Other temperatures are nearly unchecked, and the cold values can be much lower still, as Si₃N₄'s was at 100 K.", "cautions": ["Some of these results are doubtful; see the notes after them."], "at_300_k_w_per_m_k": 0.848, "along_x_y_and_z_at_300_k_w_per_m_k": [0.875, 0.847, 0.823], "by_temperature_w_per_m_k": {"100 K": 0.448, "150 K": 0.61, "200 K": 0.722, "250 K": 0.797, "300 K": 0.848, "400 K": 0.909, "500 K": 0.942, "600 K": 0.961}, "notes_on_the_results": {"cautions": ["In this cell, some interpolated modes away from Γ are imaginary, and are left out."]}}, "dielectric_response": {"method": "Perturbation theory in r²SCAN+rVV10 by our DFT code, on a shifted 2×2×2 mesh, with the ions' part from the harmonic modes at Γ. One soft mode can dominate that part in a cell.", "known_error": "These weren't themselves checked against measurements. In 356 oxide cells both constants were a median 2% above those of a method in VASP, whose static constant erred by about 25% against measured oxides. That one was 1.6 to 1.8 times too high for five of nine films with much La or Zr, and only 0.4 to 0.6 of the four highest measured constants, those of Nb₂O₅, SrTa₂O₆, LaLuO₃ and a bismuth borate.", "electronic_dielectric_constant": 4.5, "static_dielectric_constant": 25.2, "mean_born_charges_e": {"La": 4.24, "O": -2.63, "Zr": 5.03}}, "notes_on_the_results": {"remarks": ["2 of the 6 melts showed Bragg peaks at first, and ended amorphous only when cooled again, faster."]}, "run_times": ["r²SCAN+rVV10 relaxation, perturbation theory with a field and Allen–Feldman sums in our DFT code (103 atoms): 733 s on 16 vCPUs (AMD EPYC)."]}